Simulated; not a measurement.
{"material": "amorphous Be₀.₅Zr₀.₅O₁.₀₉N₀.₂₇ on monolayer WS₂", "family": "amorphous insulators on monolayer channels", "design": {"channel": "WS2", "host": "Zr", "guest": "Be", "share": 0.5, "nitrogen": 0.2}, "what": "one periodic stack of amorphous Be₀.₅Zr₀.₅O₁.₀₉N₀.₂₇ and monolayer WS₂, with two interfaces", "formula": "Be28W12Zr28H8N16O64S24", "method": "A stack is periodic, with one perfect trigonal prismatic sheet of 12 formula units between the two faces of a film of the insulator. The film was melted and quenched alone by the learned potential PET-MAD, with every mass set to 25 u, and four hydrogens on each face, which extra anions balance (two H₂O in an oxide). Restraints kept it within 21 Å, the anions apart, and each hydrogen on an anion near its face. That potential, with D3's dispersion, laid the sheet on the film and set the stack's height. Then r²SCAN+rVV10 relaxed its atoms for up to about eight steps at Γ, and r²SCAN at one other k-point lined up the sheet and the film's middle by the potentials at their atoms. The insulator's edges are medians over 6 cells of the glass alone, which PET-MAD quenched and r²SCAN relaxed. They are from PBE0 with 1/ε∞ of exact exchange, in one snapshot of PET-MAD's zero-point and 300 K vibrations. The sheet is cut from the 2H crystal, as r²SCAN+rVV10 relaxes that. Its edges are the free sheet's in HSE06, each moved as spin–orbit coupling moves r²SCAN's. The code is our DFT code, but for the crystal, the spin–orbit shifts and the glass's ε∞, which are VASP's.", "check_against_measurements": {"summary": "This method failed its check, against 20 barriers for holes by photoemission on MoS₂ and WS₂ of one or more layers. A change of insulator was 1.31 eV off (root mean square), where 0.5 was allowed and predicting no change gives 1.28. The values were 1.0 eV off, and the worst, one each of TiO₂ and ZnO, 2.5 eV. Three changes of channel on silica were 0.95 eV off, against 0.57. Six conduction edges by internal photoemission were from 0.4 eV too low to 1.4 eV too high. These figures are from before hydrogen was tethered to the anions in the melt. The channel's gap, which the barrier for electrons subtracts, is unchecked, as are the density, the permittivity and the bonds.", "properties": {}}, "caveats": ["The barriers rest on the dipoles of the film's faces, which the potential and the assumed amount of hydrogen set, and the standard errors leave that out. The potential feels no long-range field, and nothing keeps a film unpolarised. So a stack's barriers are for the film's middle, between faces whose own can differ by 2 eV. An insulator that is grown on a sheet may meet it quite differently, and its screening of the sheet's gap isn't included.", "A stack has a gap if r²SCAN gives it over 0.3 eV at its one k-point. The others are averaged in, and the mean is unsound if they are the majority.", "By our own rule, a cell is partly crystallised if its cations' strongest Bragg peak is over half a perfect crystal's. Glassy ones have 0.15 to 0.4 of it, and some lie between.", "The hybrid's gaps of these glasses can miss those of real films by about 2 eV either way. Silica's is 9.9 eV against a measured 8.9 (Afanas'ev and Stesmans, 2000).", "The quick quench leaves defects in some films, such as molecules of water, or silicon with under four anions."], "against_photoemission": "This very pair wasn't compared. In the check's ZrO₂ on monolayer WS₂, the barrier for holes is 0.57 eV below one group's measured value. Nitrogen moves the valence edge, and this design may miss by another amount.", "this_stack": {"electron_barrier_ev": 1.786, "hole_barrier_ev": 0.738, "r2scan_gap_at_one_k_point_ev": 1.575}, "mean_of_all_stacks": {"electron_barrier_ev": 1.713, "hole_barrier_ev": 0.813, "percent_with_a_gap": 100.0}, "partly_crystallised": false, "strongest_bragg_peak_of_the_cations": 0.158, "closest_pair_across_without_hydrogen": {"atoms": "S–O", "angstrom": 2.88}, "hydrogens_on_no_anion": 0, "oxygens_with_two_or_more_hydrogens": 0, "quench_ps": 14.4, "structure_from_learned_potential": {"lattice_angstrom": [[10.97, 0.0, 0.0], [-5.485, 9.5, 0.0], [0.0, 0.0, 22.789]], "sites_fractional": [["W", 0.1615, 0.6621, 0.0605], ["S", 0.8311, 0.3301, 0.9912], ["S", 0.8296, 0.3295, 0.129], ["W", 0.3276, 0.9947, 0.0592], ["S", 0.9963, 0.6621, 0.9911], ["S", 0.9958, 0.6637, 0.129], ["W", 0.1614, 0.1612, 0.0607], ["S", 0.828, 0.8282, 0.9914], ["S", 0.8297, 0.8287, 0.1289], ["W", 0.3293, 0.4975, 0.062], ["S", 0.9936, 0.1613, 0.9923], ["S", 0.9956, 0.1623, 0.1292], ["W", 0.495, 0.828, 0.0611], ["S", 0.1635, 0.4957, 0.9925], ["S", 0.162, 0.4965, 0.13], ["W", 0.4992, 0.3302, 0.0608], ["S", 0.1624, 0.997, 0.9908], ["S", 0.1626, 0.9962, 0.1279], ["W", 0.6625, 0.6617, 0.0606], ["S", 0.3318, 0.331, 0.9955], ["S", 0.3297, 0.3285, 0.1292], ["W", 0.828, 0.9943, 0.0607], ["S", 0.4949, 0.6614, 0.9924], ["S", 0.4966, 0.663, 0.13], ["W", 0.6651, 0.1625, 0.0597], ["S", 0.3289, 0.8276, 0.9915], ["S", 0.3275, 0.8304, 0.1286], ["W", 0.8298, 0.4963, 0.0602], ["S", 0.4971, 0.1627, 0.9917], ["S", 0.4974, 0.1603, 0.1262], ["W", 0.9958, 0.829, 0.0596], ["S", 0.6629, 0.4955, 0.9916], ["S", 0.6634, 0.4958, 0.1295], ["W", 0.996, 0.3297, 0.0607], ["S", 0.6608, 0.9932, 0.9923], ["S", 0.662, 0.9954, 0.1293], ["O", 0.4486, 0.7723, 0.494], ["Be", 0.4783, 0.4779, 0.4003], ["Zr", 0.2133, 0.8541, 0.7047], ["Zr", 0.402, 0.612, 0.3264], ["Be", 0.7311, 0.6963, 0.456], ["O", 0.0771, 0.8529, 0.5388], ["Be", 0.8372, 0.0598, 0.7008], ["Zr", 0.2497, 0.7859, 0.2841], ["O", 0.8059, 0.4712, 0.4964], ["O", 0.1225, 0.0036, 0.4318], ["N", 0.552, 0.5351, 0.6612], ["Zr", 0.6302, 0.3775, 0.8199], ["O", 0.3639, 0.5636, 0.8265], ["O", 0.6333, 0.3148, 0.3576], ["O", 0.4222, 0.3114, 0.4297], ["O", 0.0498, 0.3442, 0.5514], ["O", 0.6463, 0.5435, 0.419], ["O", 0.3653, 0.0339, 0.7558], ["O", 0.0219, 0.0078, 0.834], ["N", 0.0716, 0.6884, 0.6513], ["Zr", 0.1722, 0.2635, 0.6877], ["Be", 0.7078, 0.4774, 0.3718], ["Be", 0.432, 0.8026, 0.7414], ["Be", 0.3326, 0.1289, 0.7183], ["O", 0.2666, 0.3108, 0.6047], ["Be", 0.7669, 0.1826, 0.8104], ["Zr", 0.8742, 0.1383, 0.582], ["O", 0.482, 0.4671, 0.328], ["O", 0.3282, 0.2592, 0.737], ["O", 0.7156, 0.0086, 0.649], ["Zr", 0.4303, 0.2654, 0.3251], ["O", 0.6303, 0.1955, 0.7962], ["Zr", 0.3892, 0.5365, 0.6109], ["Be", 0.931, 0.723, 0.3886], ["O", 0.0356, 0.5776, 0.5459], ["N", 0.3522, 0.7778, 0.3569], ["O", 0.7911, 0.9283, 0.7437], ["N", 0.9808, 0.1121, 0.6541], ["O", 0.2035, 0.9463, 0.2586], ["N", 0.041, 0.746, 0.7717], ["O", 0.3707, 0.4913, 0.5223], ["Be", 0.9767, 0.3326, 0.761], ["N", 0.1879, 0.4638, 0.3262], ["O", 0.2165, 0.1979, 0.3346], ["Zr", 0.9964, 0.1726, 0.8453], ["O", 0.0606, 0.5943, 0.2731], ["O", 0.9569, 0.4425, 0.7164], ["N", 0.7719, 0.0559, 0.8476], ["N", 0.1521, 0.601, 0.4434], ["N", 0.1136, 0.3334, 0.4387], ["Zr", 0.3255, 0.3618, 0.8142], ["Zr", 0.9842, 0.4206, 0.4789], ["O", 0.6493, 0.768, 0.8297], ["O", 0.2139, 0.4652, 0.6705], ["O", 0.2742, 0.728, 0.7733], ["Be", 0.4143, 0.6181, 0.4776], ["O", 0.9135, 0.3234, 0.8275], ["Be", 0.5162, 0.6409, 0.7948], ["Zr", 0.7661, 0.909, 0.3576], ["Be", 0.6089, 0.8919, 0.4728], ["O", 0.9169, 0.3213, 0.318], ["Be", 0.1335, 0.6963, 0.8049], ["O", 0.3044, 0.8856, 0.4473], ["O", 0.966, 0.046, 0.2948], ["O", 0.1834, 0.2999, 0.8869], ["O", 0.4075, 0.7695, 0.2473], ["O", 0.5416, 0.9304, 0.7802], ["Be", 0.6282, 0.4739, 0.6215], ["N", 0.658, 0.0306, 0.2982], ["O", 0.8161, 0.4893, 0.853], ["O", 0.54, 0.4989, 0.7857], ["O", 0.9016, 0.7443, 0.458], ["Zr", 0.3391, 0.0891, 0.4476], ["Zr", 0.6693, 0.7628, 0.6793], ["O", 0.0077, 0.0846, 0.5402], ["O", 0.0168, 0.9024, 0.6974], ["O", 0.8976, 0.8333, 0.3558], ["O", 0.6977, 0.8239, 0.4424], ["N", 0.396, 0.5662, 0.4121], ["O", 0.2769, 0.1463, 0.5244], ["O", 0.6803, 0.0269, 0.5299], ["N", 0.1015, 0.7774, 0.3568], ["Zr", 0.6009, 0.3973, 0.491], ["O", 0.3721, 0.9429, 0.5622], ["Be", 0.5015, 0.0442, 0.7814], ["N", 0.1057, 0.2885, 0.773], ["Zr", 0.7391, 0.1919, 0.3617], ["Zr", 0.9287, 0.8566, 0.7758], ["O", 0.7932, 0.2515, 0.451], ["O", 0.6086, 0.7732, 0.3052], ["O", 0.8693, 0.1079, 0.3858], ["N", 0.2563, 0.0576, 0.6536], ["Zr", 0.5203, 0.9104, 0.6046], ["Zr", 0.8923, 0.6518, 0.5506], ["O", 0.5442, 0.3548, 0.5767], ["N", 0.5691, 0.7499, 0.5986], ["Zr", 0.1924, 0.2828, 0.514], ["O", 0.3959, 0.8501, 0.6777], ["Zr", 0.0492, 0.9782, 0.6109], ["Be", 0.6763, 0.9221, 0.8022], ["Be", 0.0521, 0.4594, 0.2982], ["Zr", 0.9044, 0.5987, 0.7084], ["O", 0.2771, 0.644, 0.5879], ["O", 0.1088, 0.5789, 0.8479], ["Be", 0.2179, 0.5001, 0.4098], ["Be", 0.4318, 0.8866, 0.4092], ["O", 0.346, 0.0659, 0.3608], ["Zr", 0.0687, 0.2556, 0.3532], ["O", 0.5877, 0.9999, 0.4242], ["O", 0.7657, 0.6717, 0.7324], ["Be", 0.2089, 0.7452, 0.3987], ["O", 0.8615, 0.3064, 0.6193], ["Be", 0.6125, 0.5141, 0.723], ["O", 0.8397, 0.8059, 0.599], ["Zr", 0.1109, 0.9718, 0.3386], ["O", 0.6833, 0.4065, 0.7255], ["O", 0.506, 0.7075, 0.7325], ["N", 0.4406, 0.2941, 0.8636], ["Zr", 0.7297, 0.2578, 0.6876], ["Zr", 0.2418, 0.7419, 0.5182], ["Be", 0.6919, 0.7372, 0.5662], ["Be", 0.2532, 0.6073, 0.8192], ["O", 0.7913, 0.5333, 0.624], ["Be", 0.5524, 0.8668, 0.2771], ["Be", 0.6518, 0.1222, 0.4793], ["Be", 0.9915, 0.6321, 0.3234], ["Be", 0.9478, 0.4708, 0.8501], ["O", 0.5621, 0.1352, 0.6391], ["Be", 0.0336, 0.8856, 0.4762], ["O", 0.4227, 0.2085, 0.243], ["O", 0.5372, 0.1789, 0.4931], ["Zr", 0.0745, 0.5068, 0.6278], ["Zr", 0.4072, 0.1386, 0.5887], ["O", 0.8282, 0.1809, 0.7386], ["O", 0.8574, 0.5718, 0.3574], ["O", 0.6847, 0.6237, 0.5236], ["H", 0.723, 0.0843, 0.2636], ["H", 0.2767, 0.0367, 0.242], ["H", 0.483, 0.2156, 0.2108], ["H", 0.9686, 0.0517, 0.2525], ["H", 0.3996, 0.214, 0.893], ["H", 0.2268, 0.298, 0.9239], ["H", 0.6419, 0.7609, 0.8718], ["H", 0.7272, 0.0381, 0.8881]]}, "structure_after_r2scan": {"lattice_angstrom": [[10.97, 0.0, 0.0], [-5.485, 9.5, 0.0], [0.0, 0.0, 22.789]], "sites_fractional": [["W", 0.1585, 0.6437, 0.0598], ["S", 0.8275, 0.3114, 0.991], ["S", 0.8258, 0.3103, 0.1291], ["W", 0.3252, 0.9765, 0.0586], ["S", 0.9921, 0.6432, 0.9906], ["S", 0.9926, 0.6448, 0.1288], ["W", 0.159, 0.1436, 0.0605], ["S", 0.8241, 0.809, 0.9912], ["S", 0.8269, 0.81, 0.1293], ["W", 0.3259, 0.4779, 0.0616], ["S", 0.9902, 0.1425, 0.9918], ["S", 0.9921, 0.1432, 0.1294], ["W", 0.4914, 0.8097, 0.0608], ["S", 0.1601, 0.4773, 0.9918], ["S", 0.1585, 0.4781, 0.1299], ["W", 0.495, 0.3106, 0.0612], ["S", 0.1588, 0.9781, 0.9901], ["S", 0.1592, 0.9767, 0.1277], ["W", 0.6589, 0.643, 0.061], ["S", 0.3297, 0.3123, 0.9948], ["S", 0.3263, 0.3098, 0.1301], ["W", 0.8248, 0.9756, 0.0606], ["S", 0.4921, 0.643, 0.992], ["S", 0.4929, 0.6446, 0.1303], ["W", 0.6609, 0.1432, 0.0595], ["S", 0.3256, 0.8091, 0.9905], ["S", 0.3237, 0.8112, 0.1281], ["W", 0.8263, 0.4775, 0.0602], ["S", 0.4945, 0.1447, 0.9908], ["S", 0.4938, 0.1404, 0.1271], ["W", 0.9925, 0.8103, 0.0593], ["S", 0.6593, 0.4771, 0.9917], ["S", 0.6605, 0.477, 0.1301], ["W", 0.993, 0.311, 0.0606], ["S", 0.658, 0.9744, 0.9918], ["S", 0.6587, 0.9765, 0.1295], ["O", 0.4467, 0.7826, 0.4856], ["Be", 0.477, 0.4813, 0.3998], ["Zr", 0.2099, 0.8598, 0.7059], ["Zr", 0.4019, 0.6156, 0.3261], ["Be", 0.7296, 0.702, 0.4567], ["O", 0.0797, 0.8544, 0.5377], ["Be", 0.8399, 0.066, 0.7001], ["Zr", 0.2539, 0.7951, 0.2887], ["O", 0.8058, 0.4778, 0.4946], ["O", 0.1243, 0.011, 0.4313], ["N", 0.5516, 0.5375, 0.6607], ["Zr", 0.6329, 0.3803, 0.8198], ["O", 0.3664, 0.5687, 0.828], ["O", 0.6321, 0.3217, 0.3598], ["O", 0.4204, 0.316, 0.4288], ["O", 0.0536, 0.3495, 0.5505], ["O", 0.6453, 0.551, 0.419], ["O", 0.3673, 0.0387, 0.7566], ["O", 0.0218, 0.0091, 0.8326], ["N", 0.076, 0.6926, 0.6525], ["Zr", 0.1783, 0.2654, 0.6861], ["Be", 0.7057, 0.4858, 0.3708], ["Be", 0.4306, 0.8057, 0.7419], ["Be", 0.3375, 0.1347, 0.7186], ["O", 0.2717, 0.3151, 0.6032], ["Be", 0.769, 0.1871, 0.8113], ["Zr", 0.8781, 0.1467, 0.5794], ["O", 0.4857, 0.4727, 0.3275], ["O", 0.3339, 0.2658, 0.7373], ["O", 0.7208, 0.0419, 0.6495], ["Zr", 0.4304, 0.2705, 0.3245], ["O", 0.6307, 0.1971, 0.8002], ["Zr", 0.3901, 0.5414, 0.6088], ["Be", 0.9297, 0.7302, 0.3889], ["O", 0.0315, 0.5809, 0.5471], ["N", 0.3533, 0.7813, 0.3602], ["O", 0.7893, 0.9303, 0.7406], ["N", 0.9819, 0.1174, 0.6529], ["O", 0.2037, 0.952, 0.2587], ["N", 0.0389, 0.7463, 0.7719], ["O", 0.3718, 0.4994, 0.5207], ["Be", 0.9788, 0.3366, 0.7605], ["N", 0.1874, 0.4676, 0.3253], ["O", 0.2177, 0.2037, 0.3324], ["Zr", 0.9965, 0.1733, 0.8425], ["O", 0.0632, 0.6028, 0.2747], ["O", 0.9588, 0.4436, 0.7151], ["N", 0.7737, 0.0579, 0.8473], ["N", 0.1504, 0.6062, 0.4445], ["N", 0.1142, 0.338, 0.4379], ["Zr", 0.3273, 0.3673, 0.8141], ["Zr", 0.9838, 0.4274, 0.4793], ["O", 0.6543, 0.7725, 0.8276], ["O", 0.2173, 0.4676, 0.6688], ["O", 0.2751, 0.7324, 0.7747], ["Be", 0.4125, 0.6255, 0.4754], ["O", 0.9169, 0.3277, 0.8276], ["Be", 0.5173, 0.644, 0.795], ["Zr", 0.7653, 0.9156, 0.3588], ["Be", 0.6168, 0.903, 0.4744], ["O", 0.916, 0.3295, 0.3192], ["Be", 0.1336, 0.699, 0.8051], ["O", 0.2992, 0.8878, 0.4488], ["O", 0.9654, 0.0524, 0.294], ["O", 0.1818, 0.2939, 0.8868], ["O", 0.4083, 0.7807, 0.2474], ["O", 0.5432, 0.9349, 0.7795], ["Be", 0.6294, 0.4779, 0.6204], ["N", 0.6551, 0.0384, 0.2987], ["O", 0.8172, 0.4905, 0.8547], ["O", 0.5423, 0.503, 0.7858], ["O", 0.9006, 0.7515, 0.4583], ["Zr", 0.3414, 0.0915, 0.4462], ["Zr", 0.6642, 0.7585, 0.6798], ["O", 0.009, 0.0884, 0.5394], ["O", 0.018, 0.9063, 0.6982], ["O", 0.8975, 0.8414, 0.3564], ["O", 0.7002, 0.8311, 0.4443], ["N", 0.394, 0.5679, 0.4109], ["O", 0.2775, 0.1498, 0.5226], ["O", 0.6814, 0.0322, 0.5302], ["N", 0.1005, 0.7846, 0.3582], ["Zr", 0.6005, 0.4018, 0.4891], ["O", 0.3731, 0.95, 0.5635], ["Be", 0.5027, 0.0483, 0.7826], ["N", 0.1111, 0.2953, 0.7715], ["Zr", 0.7386, 0.1985, 0.3627], ["Zr", 0.9255, 0.8557, 0.7755], ["O", 0.7942, 0.2564, 0.4516], ["O", 0.6073, 0.7807, 0.3066], ["O", 0.8695, 0.1134, 0.3857], ["N", 0.2533, 0.0654, 0.6546], ["Zr", 0.5215, 0.9247, 0.6079], ["Zr", 0.8898, 0.6569, 0.5493], ["O", 0.5448, 0.3627, 0.5747], ["N", 0.572, 0.7625, 0.6], ["Zr", 0.195, 0.2879, 0.5116], ["O", 0.3953, 0.8544, 0.6785], ["Zr", 0.0472, 0.9816, 0.6114], ["Be", 0.6787, 0.9267, 0.7999], ["Be", 0.0517, 0.4668, 0.2993], ["Zr", 0.9046, 0.5987, 0.7076], ["O", 0.2777, 0.6492, 0.5853], ["O", 0.1106, 0.5834, 0.849], ["Be", 0.2163, 0.5048, 0.4096], ["Be", 0.4324, 0.8689, 0.4213], ["O", 0.3458, 0.0708, 0.3597], ["Zr", 0.0687, 0.2614, 0.3524], ["O", 0.5898, 0.0055, 0.4255], ["O", 0.7663, 0.671, 0.7315], ["Be", 0.2082, 0.7511, 0.4005], ["O", 0.8636, 0.3165, 0.6161], ["Be", 0.6135, 0.5131, 0.7228], ["O", 0.8398, 0.8103, 0.5995], ["Zr", 0.1094, 0.978, 0.3385], ["O", 0.6844, 0.4061, 0.7253], ["O", 0.5028, 0.7086, 0.733], ["N", 0.4421, 0.2991, 0.8642], ["Zr", 0.7342, 0.2553, 0.6849], ["Zr", 0.233, 0.7502, 0.5209], ["Be", 0.693, 0.7452, 0.5665], ["Be", 0.2557, 0.6133, 0.8204], ["O", 0.7919, 0.5392, 0.6231], ["Be", 0.5514, 0.875, 0.2789], ["Be", 0.6518, 0.1275, 0.4792], ["Be", 0.9908, 0.6401, 0.3234], ["Be", 0.9498, 0.4739, 0.8503], ["O", 0.5564, 0.1459, 0.64], ["Be", 0.0347, 0.893, 0.4758], ["O", 0.439, 0.2136, 0.2418], ["O", 0.5386, 0.1845, 0.4924], ["Zr", 0.0773, 0.5101, 0.6272], ["Zr", 0.4039, 0.1487, 0.5885], ["O", 0.8334, 0.1851, 0.7404], ["O", 0.8553, 0.5805, 0.3562], ["O", 0.6827, 0.6295, 0.5242], ["H", 0.7197, 0.0938, 0.2643], ["H", 0.2804, 0.0415, 0.2433], ["H", 0.5115, 0.196, 0.2276], ["H", 0.9677, 0.0607, 0.2519], ["H", 0.3992, 0.2106, 0.8893], ["H", 0.2249, 0.2776, 0.9208], ["H", 0.651, 0.7698, 0.8698], ["H", 0.722, 0.035, 0.8863]]}, "definitions": "The barrier for holes is the channel's valence edge less the insulator's, and that for electrons is the insulator's conduction edge less the channel's. By our own rule, the glass's valence edge passes over one filled level for every 20 anions, which in oxides usually puts it 0.2 to 0.7 eV under the highest, and with nitrogen can put it further. Its conduction edge passes over up to as many empty levels that are spread over fewer than ten atoms.", "run_times": ["r²SCAN and HSE06 on the channel in our DFT code, 2 runs (3 to 12 atoms): 22 to 28 s each on 16 vCPUs (AMD EPYC, Intel Xeon).", "melt, quench and vibrations of the glass with PET-MAD, 6 runs (118 atoms): 1,727 to 2,788 s each on 4 vCPUs (AMD EPYC).", "r²SCAN relaxation of the glass in our DFT code, 6 runs (118 atoms): 115 to 285 s each on 16 vCPUs (AMD EPYC, Intel Xeon).", "levels of the glass in our DFT code, once with HSE06 and twice with dielectric-dependent PBE0, 6 runs (118 atoms): 166 to 316 s each on 16 vCPUs (AMD EPYC, Intel Xeon).", "melt and quench of the film with PET-MAD, 16 runs (144 atoms): 1,504 to 3,617 s each on 4 vCPUs (AMD EPYC, Intel Xeon).", "relaxation of the sheet on the film with PET-MAD and D3, 16 runs (180 atoms): 311 to 709 s each on 4 vCPUs (AMD EPYC, Intel Xeon).", "r²SCAN+rVV10 relaxation of the stack in our DFT code, 16 runs (180 atoms): 58 to 144 s each on 16 vCPUs (AMD EPYC, Intel Xeon)."]}